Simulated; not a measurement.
{"step": "MoO2Cl2* + BH2* → MoO2Cl* + BH2Cl*", "face": "Mo(110)", "about": "Part of a network of reactions for the thermal atomic layer deposition of Mo on itself. The slab was cut from the crystal at rev-vdW-DF2's lattice (a = 3.149 Å), and is 6.7 Å thick, with its lowest 50% of atoms held. In rev-vdW-DF2's tests of this slab with Cl, CO and an adatom, a finer k-mesh than the energies' moved an energy of adsorption by up to 0.03 eV (1.5%), a wider cell (where the site was the same) by 0.02 eV (0.8%), and more held layers by 0.02 eV (0.9%), where the percentages are of those energies' mean size. ", "method": "Plane-wave PAW DFT in our DFT code. rev-vdW-DF2 made the structures and vibrations, from starts that learned potentials proposed, and r²SCAN+rVV10, optB88-vdW and RPBE are single points on those structures. optB88-vdW is close kin to rev-vdW-DF2, so their agreement shows little, and RPBE has no dispersion, so it binds large fragments too weakly. A star marks what is adsorbed. Each fragment is alone in its cell on a clean face, where a film that grows is crowded and rough. Energies are electronic, with no zero-point energy unless they say so. The slab is Mo64, with its lowest 32 atoms held, in a cell of 1.12 nm² by 22.5 Å, with a dipole correction. Its k-mesh is 2×2 shifted for structures and 3×3 for energies, which are extrapolated from a Gaussian smearing of 0.2 eV. Each energy had a search for lower electronic states. rev-vdW-DF2's also tested for a magnet, and the other methods have spin only where it found one. Wavenumbers are with the slab held still, so by the reduced mass the stretch of a bond to one of its atoms is too low, by up to about half where that atom is much the lighter. Reactants and products are each at their lowest found, and apart, from runs that aren't among those timed here. For a metal complex that any cycle doses, a whole silane, H2, O2, O3 and N2O, that is only among the forms in which it lands from the gas. Atoms count as bonded within 1.22 times the sum of their covalent radii plus 0.1 Å, and hollows of different stacking aren't told apart.", "search": "The learned potential PET-MAD began 36 scans and 80 guesses with the bonds half made, and refined the lowest, which it also tried at 24 other places. Another learned potential climbed from 32 copies of the lowest tops. DFT tried 2 of the lowest paths, and a lower one may exist. Moves between sites and conformers are taken to be faster than the step. One calculator jumped between all these structures, which is the likely cause of any warning on its trajectory's energy.", "known_errors": ["Against 15 barriers of small molecules on Ru, Rh, Ir and NiAl, derived from measurements (three are those of functionals that match molecular beams, one of them RPBE), the mean absolute error was 0.41 eV (46% of the mean size) in rev-vdW-DF2, 0.50 (55%) in r²SCAN+rVV10, 0.35 (39%) in optB88-vdW and 0.16 (18%) in RPBE. On average rev-vdW-DF2 put the 7 from the gas 0.56 eV (77%) too low, the 5 splittings on the surface 0.29 eV (31%) too low and the 3 recombinations 0.28 eV (22%) too high. In rev-vdW-DF2, 29 differences between them of over 0.2 eV (0.87 on average) were 58% off, and 86% had the right sign. So rev-vdW-DF2 missed our pass mark (0.2 eV and 25%, with differences under 50% off and 85% right in sign). RPBE met it. Trends between faces are barely tested. No measured case had a halogen, a precursor or a large ligand, or was on Mo or a silicide.", "In all 26 whole reactions that were checked against tabulated enthalpies (of metal halides, carbonyls and RuO₄), all four methods put the way from the gaseous precursor to the film too far uphill, by a mean 1.6 to 1.9 eV a molecule (47% to 57% of the mean size). Their spread doesn't show this error, and how it's shared among the steps is unknown.", "A random 162 steps were searched again on PET-MAD alone, about three times as hard and from another seed. In rev-vdW-DF2 its top was over 0.1 eV lower (about 14% of a typical barrier) in 24, and that much higher in 11. Only 10 of the lower ones were converged saddles that lead to the products, and those were at most 0.5 eV lower.", "As a test of the program alone, VASP made r²SCAN+rVV10 single points on the same structures for 1099 steps of smaller fragments without spin. Its barriers differed from our DFT code's by a mean 0.004 eV (0.6% of their mean size), and by at most 0.03."], "outcome": "In DFT a rough band between a minimum of the reactants and one of the products showed no saddle above both, so the top is the highest minimum on it.", "top_above_the_reactants_eV": {"rev-vdW-DF2": 1.08, "r²SCAN+rVV10": 1.2, "optB88-vdW": 1.05, "RPBE": 0.97, "range": "0.23 eV, 21% of their mean size (0.15 eV without RPBE)"}, "reaction_energy_eV": {"rev-vdW-DF2": 0.54, "r²SCAN+rVV10": 0.63, "optB88-vdW": 0.51, "RPBE": 0.35, "range": "0.28 eV, 55% of their mean size (0.12 eV without RPBE)", "signs": "agree"}, "rates": {"about": "By transition-state theory, at kT/h over the highest in free energy of the top and the two sides, with no tunnelling, diffusion or count of equivalent paths. Where two fragments meet, a constant is per site, and is to be multiplied by both coverages. The adsorbate's atoms vibrate harmonically on a rigid slab, with imaginary modes and those under 50 cm⁻¹ raised to that, which understates the entropy of what is loosely bound.", "°C": [200, 300, 400], "forward": {"rev-vdW-DF2_zero_point_change_to_the_top_eV": 0.04, "rev-vdW-DF2_prefactor_over_the_top_at_300_°C_per_s": "8.3e+12", "log10_rate_constant_per_s": {"rev-vdW-DF2": [1.0, 3.1, 4.6], "r²SCAN+rVV10": [-0.2, 2.1, 3.7], "optB88-vdW": [1.3, 3.4, 4.8], "RPBE": [2.2, 4.1, 5.4], "range": [2.4, 2.0, 1.7], "range_without_RPBE": [1.5, 1.3, 1.1]}}, "backward": {"rev-vdW-DF2_zero_point_change_to_the_top_eV": -0.02, "rev-vdW-DF2_prefactor_over_the_top_at_300_°C_per_s": "1.7e+13", "log10_rate_constant_per_s": {"rev-vdW-DF2": [7.5, 8.6, 9.4], "r²SCAN+rVV10": [7.3, 8.4, 9.2], "optB88-vdW": [7.6, 8.6, 9.4], "RPBE": [6.6, 7.9, 8.8], "range": [1.0, 0.7, 0.6], "range_without_RPBE": [0.3, 0.2, 0.2]}}}, "in_rev-vdW-DF2": {"apart": {"MoO2Cl2*": "Mo to 4 Mo; Cl to 3 Mo; Cl to 2 Mo; O to 3 Mo; O to 2 Mo", "BH2*": "B to 4 Mo; H to 1 Mo (×2)", "MoO2Cl*": "Mo to 4 Mo; Cl to 1 Mo; O to 3 Mo (×2)", "BH2Cl*": "B to 3 Mo; H to 1 Mo (×2); Cl to 1 Mo"}, "along_the_path": {"before": {"eV_against_the_top_on_the_structures_mesh": -0.97, "parting_Mo1–Cl2_Å": 2.47, "forming_Cl2–B6_Å": 3.37, "bonded": "Mo to 4 Mo; Cl to 1 Mo; Cl to 2 Mo; O to 3 Mo; O to 2 Mo; B to 4 Mo; H to 1 Mo (×2)"}, "top": {"eV_against_the_top_on_the_structures_mesh": 0.0, "parting_Mo1–Cl2_Å": 3.46, "forming_Cl2–B6_Å": 1.95, "bonded": "Mo to 4 Mo; Cl to 1 Mo; Cl to 2 Mo; O to 3 Mo; O to 2 Mo; B to 3 Mo; H to 1 Mo (×2)"}, "after": {"eV_against_the_top_on_the_structures_mesh": 0.0, "parting_Mo1–Cl2_Å": 3.46, "forming_Cl2–B6_Å": 1.95, "bonded": "Mo to 4 Mo; Cl to 1 Mo; Cl to 2 Mo; O to 3 Mo; O to 2 Mo; B to 3 Mo; H to 1 Mo (×2)"}}, "at_the_top": {"bonds_to_the_slab_Å": {"Mo1–Mo(s)": [2.3, 2.61, 3.0, 3.39], "Cl2–Mo(s)": [2.63], "Cl3–Mo(s)": [2.56, 2.7], "O4–Mo(s)": [2.1, 2.18, 2.19], "O5–Mo(s)": [2.07, 2.15], "B6–Mo(s)": [2.33, 2.34, 2.35], "H7–Mo(s)": [2.02], "H8–Mo(s)": [2.02]}, "own_bonds_Å": {"Mo1–Cl3": 2.62, "Mo1–O4": 2.06, "Mo1–O5": 1.99, "Cl2–B6": 1.95, "B6–H7": 1.27, "B6–H8": 1.27}, "bader_charge_e": -2.63, "bader_charges_e": {"Mo1": 0.98, "Cl2": -0.62, "Cl3": -0.61, "O4": -1.11, "O5": -1.07, "B6": 0.85, "H7": -0.53, "H8": -0.54}, "work_function_eV": {"clean": 4.84, "with_it": 4.63}, "d_band_centre_of_the_bonded_atoms_when_clean_eV": -0.21, "largest_move_of_a_slab_atom_Å": 0.19, "wavenumbers_cm-1": "84 91 95 111 134 145 179 213 237 251 285 368 378 390 422 460 463 500 598 816 978 1147 1983 2039", "structure_Å": "Mo1 0.00 0.00 1.91; Cl2 -3.27 0.83 2.70; Cl3 1.60 2.03 2.34; O4 1.81 -0.84 1.41; O5 -1.05 -1.69 1.73; B6 -4.61 1.83 1.71; H7 -5.73 1.32 2.02; H8 -4.49 3.06 2.02; Mo(s) 2.25 0.88 0.15; Mo(s) -2.34 -1.68 0.12; Mo(s) -0.57 0.97 -0.09; Mo(s) 0.37 -1.85 0.12; Mo(s) -3.26 0.85 0.07; Mo(s) 1.25 3.43 0.05; Mo(s) 3.13 -1.75 0.06; Mo(s) -5.99 0.90 0.06; Mo(s) -4.18 3.42 0.06"}}, "notes": ["Another path has a saddle in rev-vdW-DF2, at +0.05 eV from this top."], "run_times": ["a search for a fragment's poses with the learned potential PET-MAD (69 atoms): 303 s on 16 vCPUs (AMD EPYC).", "a search for a step's saddles with the learned potential PET-MAD (72 atoms): 2,421 s on 16 vCPUs (AMD EPYC).", "rev-vdW-DF2 search for a saddle and its ends in our DFT code, with the learned potential PET-MAD choosing the steps (72 atoms): 2,848 s on 16 vCPUs (AMD EPYC).", "rev-vdW-DF2 relaxation of a slab in our DFT code (64 atoms): 29 s on 16 vCPUs (AMD EPYC).", "rev-vdW-DF2 single point on a slab in our DFT code, with a search for lower electronic states, 3 runs (64 to 72 atoms): 19 to 339 s each on 16 vCPUs (AMD EPYC).", "r²SCAN+rVV10 single point on a slab in our DFT code, with a search for lower electronic states, 2 runs (64 to 72 atoms): 123 to 217 s each on 16 vCPUs (AMD EPYC).", "optB88-vdW single point on a slab in our DFT code, with a search for lower electronic states, 2 runs (64 to 72 atoms): 37 to 56 s each on 16 vCPUs (AMD EPYC).", "RPBE single point on a slab in our DFT code, with a search for lower electronic states, 2 runs (64 to 72 atoms): 32 to 51 s each on 16 vCPUs (AMD EPYC).", "searches for saddles and their ends with a learned potential, and not DFT (72 atoms): 31 s on one shared H100.", "rev-vdW-DF2 force constants of an adsorbate by finite differences in our DFT code, 2 runs (72 atoms): 340 to 388 s each on 16 vCPUs (AMD EPYC)."]}